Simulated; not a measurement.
{"what": "Decomposition of Al(C2H5)F2 in the gas", "formula": "AlC2H5F2", "about": "The first step by which one uncharged molecule falls into two, in the gas, which competes with atomic layer deposition. Routes of several steps, chains of radicals, reactions between molecules and those on surfaces weren't searched, and any of them can be far faster. The molecule is a precursor, a co-reactant or a possible by-product of a cycle that deposits a conductor, and may never have been made. Formulas show which atoms are joined, and no multiple bonds.", "method": {"program": "The DFT code, in Gaussian basis sets, with all electrons and scalar relativity (X2C), but for the values that are marked as in plane waves.", "search": "The learned potential OrbMol-v2 searched each species' shapes, conformers and spins. It also ranked the breaking of every bond outside a ring, and the usual eliminations, in which an atom or group moves through a ring of up to six to another that then leaves. It sought the saddles of up to six with low products. DFT followed the loss of each ligand from a metal, and what the potential found likeliest of the rest. Retro-ene steps, those that break two bonds of a ring, and most within one alkyl group weren't searched.", "structures": "The lowest few forms of each low spin, and the saddles, were relaxed in PBE0-D3(BJ), which also gave the harmonic vibrations. That used x2c-TZVPPall on C and H, and the energies' basis on other atoms.", "energies": "Single points on those structures, each with a search for lower electronic states, in x2c-TZVPPall (quadruple zeta from K on) with added diffuse functions, and with no counterpoise correction. Open shells are unrestricted, and so is a singlet where that lowers it. Each species has the spin that is lowest in ωB97M-V, which is the main method, and a saddle has the molecule's. ωB97M(2) is a double hybrid, which can fail badly for a partly filled d shell.", "CCSD(T)": "On restricted Hartree–Fock orbitals, in x2c-TZVPPall, plus MP2's change on going to x2c-QZVPPall with added diffuse functions. Hf to Hg instead have cc-pwCVTZ-PP and cc-pwCVQZ-PP, with core potentials. The valence is correlated, with any shells just under it. It isn't extrapolated to a complete basis.", "plane_waves": "Four functionals that are used on metals' surfaces are shown for comparison, and enter no rate. They are PAW single points on the same structures and spins, with 10 Å or more between periodic images, and cutoffs centred on 510 or 570 eV. RPBE has no dispersion, and optB88-vdW is close kin to rev-vdW-DF2, so their agreement shows little.", "thermal_terms": "An ideal gas of rigid rotors with unscaled harmonic vibrations, in one conformer. The entropy of modes under about 100 cm⁻¹ is damped by Grimme's formula. All the methods share these terms, and the spin–orbit shift.", "charges_and_bond_orders": "Intrinsic charges come from the DFT code's own form of intrinsic atomic orbitals, and bond orders are Wiberg–Mayer indices in similar orbitals.", "rates": "A channel with a saddle has transition-state theory's rate, with no tunnelling. One without is a rough ceiling, as no path was calculated: the equilibrium constant, times the rate at which its products would rejoin at every collision of hard spheres 5 Å across. That ceiling and kT/h cap every channel. A barrier to rejoining, a change of spin or the need to line up can make the real rate lower by powers of ten. Each is then slowed to 100 Pa of N2 by Lindemann and Hinshelwood's formula, with strong collisions and harmonic states. They're forward rates alone, and an error of 10 kJ/mol changes one 8-fold at 300 °C. The shared entropies' error can be tenfold too, and isn't in the spread."}, "check_against_measurements": "A check on 9 measured activation energies (of β-hydride elimination from alkyls of B, Al and Ga, and of the decay of SiH4, Si2H6 and GeH4) missed its marks, as only 5 gave a saddle in PBE0. With ωB97M-V added for such saddles, 9 of the same cases give one, and ωB97M-V is off by a mean of 10 kJ/mol (6.3%), and most on Si2H6, whose saddle lies under its products. Its changes between like molecules are 83% off, and too few are clear for a verdict. On 36 measured main-group bond enthalpies (nearly all to H, halogens or alkyls, and none of them to Ga or In), ωB97M-V is off by a mean of 10 kJ/mol (3.1%), and passes the marks that were set beforehand. Against 5 measured rates of silanes' and aluminium alkyls' eliminations at high pressure, the rates were off by a mean factor of 18.1 in ωB97M-V, 19.8 in PBE0-D3(BJ) and 86.0 in r²SCAN-D4. As free-energy barriers, in ωB97M-V, 8 differences between them of over 0.2 eV (0.68 on average) were 29% off, and 100% had the right sign. So ωB97M-V missed our pass mark (tenfold, with differences under 50% off and 85% right in sign). No transition metal's rate was checked, nor the slowing at low pressure.", "searched": {"starts_of_the_molecule": 28, "channels_ranked_by_the_learned_potential": 10, "saddles_sought": 2, "saddles_that_it_found": 2}, "channels": [{"reaction": "Al(C2H5)F2 → AlHF2 + C2H4", "how": "H moves from C to Al through a ring of 4 atoms, and the bond between that Al and C breaks", "products_less_the_molecule": {"enthalpy_at_298_K_kJ_per_mol": {"ωB97M-V": 126.6, "PBE0-D3(BJ)": 141.1, "r²SCAN-D4": 133.7, "ωB97M(2)": 125.8, "CCSD(T)": 119.5}, "agreement": "They agree on its sign, and span 22 kJ/mol, or 17% of ωB97M-V's.", "the_same_in_plane_waves": {"rev-vdW-DF2": 118.4, "r²SCAN+rVV10": 134.7, "optB88-vdW": 115.6, "RPBE": 107.1}, "PBE0-D3(BJ)_entropy_at_298_K_and_1_bar_J_per_mol_K": 138}, "saddle": {"notes": "It's the lowest of 16 tries with the learned potential, refined in PBE0-D3(BJ). It was followed downhill to both sides in PBE0-D3(BJ).", "over_the_molecule": {"enthalpy_at_298_K_kJ_per_mol": {"ωB97M-V": 165.6, "PBE0-D3(BJ)": 159.2, "r²SCAN-D4": 146.2, "ωB97M(2)": 171.3, "CCSD(T)": 168.7}, "agreement": "They agree on its sign, and span 25 kJ/mol, or 15% of ωB97M-V's.", "the_same_in_plane_waves": {"rev-vdW-DF2": 145.9, "r²SCAN+rVV10": 144.6, "optB88-vdW": 145.3, "RPBE": 151.0}, "PBE0-D3(BJ)_entropy_at_298_K_and_1_bar_J_per_mol_K": -21}, "in_PBE0-D3(BJ)": {"imaginary_wavenumber_cm⁻¹": 700, "breaking": [{"bond": "C–H", "length_Å": 1.725, "PBE0_order": 0.3}, {"bond": "Al–C", "length_Å": 2.086, "PBE0_order": 0.39}], "forming": [{"bond": "Al–H", "length_Å": 1.662, "PBE0_order": 0.47}], "atoms_Å": "Al 0.000 0.000 0.000; C 1.074 0.669 1.658; H 0.473 1.444 2.116; H 2.059 0.935 1.294; C 0.805 -0.668 1.967; H 0.008 -0.931 2.652; H -0.093 -1.485 0.741; H 1.564 -1.431 1.846; F 0.969 -0.062 -1.335; F -1.482 0.725 -0.065"}}, "forward_rate_at_300_°C": {"log10_per_s_in_100_Pa_of_N2": {"ωB97M-V": -3.0, "PBE0-D3(BJ)": -2.4, "r²SCAN-D4": -1.2, "ωB97M(2)": -3.5, "CCSD(T)": -3.3}, "in_ωB97M-V": {"at_high_pressure": {"log10_per_s": -3.0, "Arrhenius_energy_kJ_per_mol": 172, "log10_of_the_prefactor_per_s": 12.7}, "log10_of_the_share_of_10_Pa_of_this_reactant_that_this_step_alone_would_split_at_equilibrium": -0.3}}}, {"reaction": "Al(C2H5)F2 → AlF2 + C2H5", "how": "a ligand leaves the metal", "products_less_the_molecule": {"enthalpy_at_298_K_kJ_per_mol": {"ωB97M-V": 339.4, "PBE0-D3(BJ)": 315.3, "r²SCAN-D4": 300.9, "ωB97M(2)": 330.2, "CCSD(T)": 330.1}, "agreement": "They agree on its sign, and span 38 kJ/mol, or 11% of ωB97M-V's.", "the_same_in_plane_waves": {"rev-vdW-DF2": 306.3, "r²SCAN+rVV10": 300.2, "optB88-vdW": 304.9, "RPBE": 284.9}, "PBE0-D3(BJ)_entropy_at_298_K_and_1_bar_J_per_mol_K": 175}, "ceiling_on_the_forward_rate_at_300_°C": {"log10_per_s_in_100_Pa_of_N2": {"ωB97M-V": -11.8, "PBE0-D3(BJ)": -9.6, "r²SCAN-D4": -8.4, "ωB97M(2)": -11.0, "CCSD(T)": -10.9}, "in_ωB97M-V": {"at_high_pressure": {"log10_per_s": -11.8, "Arrhenius_energy_kJ_per_mol": 338, "log10_of_the_prefactor_per_s": 19.1}, "log10_of_the_share_of_10_Pa_of_this_reactant_that_this_step_alone_would_split_at_equilibrium": -8.8}}}, {"reaction": "Al(C2H5)F2 → Al(CH2)F2 + CH3", "how": "a covalent bond breaks", "products_less_the_molecule": {"enthalpy_at_298_K_kJ_per_mol": {"ωB97M-V": 350.5, "PBE0-D3(BJ)": 343.5, "r²SCAN-D4": 315.2, "ωB97M(2)": 353.7, "CCSD(T)": 342.1}, "agreement": "They agree on its sign, and span 38 kJ/mol, or 11% of ωB97M-V's.", "the_same_in_plane_waves": {"rev-vdW-DF2": 347.0, "r²SCAN+rVV10": 316.6, "optB88-vdW": 337.5, "RPBE": 316.6}, "PBE0-D3(BJ)_entropy_at_298_K_and_1_bar_J_per_mol_K": 157}, "ceiling_on_the_forward_rate_at_300_°C": {"log10_per_s_in_100_Pa_of_N2": {"ωB97M-V": -13.4, "PBE0-D3(BJ)": -12.8, "r²SCAN-D4": -10.2, "ωB97M(2)": -13.7, "CCSD(T)": -12.7}, "in_ωB97M-V": {"at_high_pressure": {"log10_per_s": -13.4, "Arrhenius_energy_kJ_per_mol": 355, "log10_of_the_prefactor_per_s": 18.9}, "log10_of_the_share_of_10_Pa_of_this_reactant_that_this_step_alone_would_split_at_equilibrium": -9.7}}}, {"reaction": "Al(C2H5)F2 → Al(C2H5)F + F", "how": "a ligand leaves the metal", "products_less_the_molecule": {"enthalpy_at_298_K_kJ_per_mol": {"ωB97M-V": 660.1, "PBE0-D3(BJ)": 631.4, "r²SCAN-D4": 644.5, "ωB97M(2)": 654.1, "CCSD(T)": 661.5}, "agreement": "They agree on its sign, and span 30 kJ/mol, or 5% of ωB97M-V's.", "the_same_in_plane_waves": {"rev-vdW-DF2": 658.0, "r²SCAN+rVV10": 650.0, "optB88-vdW": 655.9, "RPBE": 621.3}, "spin–orbit_shift_within_those_kJ_per_mol (only degenerate radicals' and atoms' first-order lowering)": -1.7, "PBE0-D3(BJ)_entropy_at_298_K_and_1_bar_J_per_mol_K": 138}, "ceiling_on_the_forward_rate_at_300_°C": {"log10_per_s_in_100_Pa_of_N2": {"ωB97M-V": -42.9, "PBE0-D3(BJ)": -40.3, "r²SCAN-D4": -41.5, "ωB97M(2)": -42.4, "CCSD(T)": -43.1}, "in_ωB97M-V": {"at_high_pressure": {"log10_per_s": -42.9, "Arrhenius_energy_kJ_per_mol": 660, "log10_of_the_prefactor_per_s": 17.2}, "log10_of_the_share_of_10_Pa_of_this_reactant_that_this_step_alone_would_split_at_equilibrium": -24.4}}}], "these_channels_together": {"conditions": "10 Pa of the vapour in 100 Pa of N2. In ωB97M-V at 300 °C the fastest is Al(C2H5)F2 → AlHF2 + C2H4, which has the rate of its saddle. It's for single molecules, with no oligomer counted.", "fastest_of_them_at_300_°C": "the same in every method", "log10_of_the_forward_rate_per_s": {"100 °C": {"ωB97M-V": -11.3, "PBE0-D3(BJ)": -10.4, "r²SCAN-D4": -8.6, "ωB97M(2)": -12.1, "CCSD(T)": -11.8}, "200 °C": {"ωB97M-V": -6.3, "PBE0-D3(BJ)": -5.6, "r²SCAN-D4": -4.1, "ωB97M(2)": -6.9, "CCSD(T)": -6.6}, "300 °C": {"ωB97M-V": -3.0, "PBE0-D3(BJ)": -2.4, "r²SCAN-D4": -1.2, "ωB97M(2)": -3.5, "CCSD(T)": -3.3}, "400 °C": {"ωB97M-V": -0.6, "PBE0-D3(BJ)": -0.1, "r²SCAN-D4": 0.9, "ωB97M(2)": -1.1, "CCSD(T)": -0.9}}, "spread_across_methods_in_powers_of_ten": {"100 °C": 3.5, "200 °C": 2.8, "300 °C": 2.3, "400 °C": 2.0}, "°C_at_which_the_forward_rate_reaches_0.01_per_s": {"ωB97M-V": 340, "PBE0-D3(BJ)": 315, "r²SCAN-D4": 270, "ωB97M(2)": 360, "CCSD(T)": 350}, "°C_at_which_Al(C2H5)F2 → AlHF2 + C2H4_alone_would_split_1%_of_10_Pa_of_its_reactant_at_equilibrium": {"ωB97M-V": 160, "PBE0-D3(BJ)": 210, "r²SCAN-D4": 185, "ωB97M(2)": 155, "CCSD(T)": 135}}, "species": [{"species": "Al(C2H5)F2", "spin_in_ωB97M-V": "singlet", "in_PBE0-D3(BJ)": {"ligands": [{"ligand": "C2H5", "count": 1, "distances_Å": {"Al–C": [1.935]}, "summed_bond_order": 0.83, "intrinsic_charge_e": -0.34}, {"ligand": "F", "count": 2, "distances_Å": {"Al–F": [1.645]}, "summed_bond_order": 0.66, "intrinsic_charge_e": -0.61}], "centre's_charge_e": {"intrinsic": 1.55, "Bader": 2.44}, "dipole_moment_D": 2.4, "highest_filled_level_eV": -8.52, "orbital_gap_eV": 7.64, "zero_point_energy_kJ_per_mol": 183.4, "entropy_at_298_K_J_per_mol_K": 346, "atoms_Å": "Al 0.000 0.000 0.000; C 1.090 -1.588 0.195; H 0.948 -1.961 1.216; H 2.140 -1.277 0.159; C 0.812 -2.693 -0.824; H -0.225 -3.030 -0.782; H 1.448 -3.564 -0.654; H 0.991 -2.353 -1.846; F 0.251 1.348 0.908; F -1.236 0.067 -1.084"}}, {"species": "AlF2", "spin_in_ωB97M-V": "doublet", "in_PBE0-D3(BJ)": {"ligands": [{"ligand": "F", "count": 2, "distances_Å": {"Al–F": [1.647]}, "summed_bond_order": 0.69, "intrinsic_charge_e": -0.61}], "centre's_charge_e": {"intrinsic": 1.21, "Bader": 1.78}, "atoms_Å": "Al 0.000 0.000 0.000; F 0.255 1.334 0.932; F -1.126 0.040 -1.201"}}, {"species": "C2H5", "spin_in_ωB97M-V": "doublet", "in_PBE0-D3(BJ)": {"bond_lengths_Å": {"C–H": [1.08, 1.09, 1.1], "C–C": [1.48]}, "atoms_Å": "C 0.000 0.000 0.000; H -0.534 0.409 0.847; H -0.582 -0.301 -0.861; C 1.445 -0.302 0.085; H 1.968 0.394 0.744; H 1.925 -0.270 -0.895; H 1.629 -1.309 0.488"}}, {"species": "Al(C2H5)F", "spin_in_ωB97M-V": "doublet", "in_PBE0-D3(BJ)": {"ligands": [{"ligand": "C2H5", "count": 1, "distances_Å": {"Al–C": [1.981]}, "summed_bond_order": 0.86, "intrinsic_charge_e": -0.32}, {"ligand": "F", "count": 1, "distances_Å": {"Al–F": [1.663]}, "summed_bond_order": 0.68, "intrinsic_charge_e": -0.61}], "centre's_charge_e": {"intrinsic": 0.94, "Bader": 1.56}, "atoms_Å": "Al 0.000 0.000 0.000; C 1.536 1.060 -0.667; H 1.392 2.062 -0.245; H 2.411 0.643 -0.155; C 1.744 1.113 -2.174; H 2.614 1.720 -2.439; H 1.902 0.119 -2.596; H 0.881 1.544 -2.687; F -0.183 -0.026 1.653"}}, {"species": "F", "spin_in_ωB97M-V": "doublet"}, {"species": "Al(CH2)F2", "spin_in_ωB97M-V": "doublet", "in_PBE0-D3(BJ)": {"ligands": [{"ligand": "CH2", "count": 1, "distances_Å": {"Al–C": [1.898]}, "summed_bond_order": 0.93, "intrinsic_charge_e": -0.34}, {"ligand": "F", "count": 2, "distances_Å": {"Al–F": [1.642]}, "summed_bond_order": 0.66, "intrinsic_charge_e": -0.61}], "centre's_charge_e": {"intrinsic": 1.55, "Bader": 2.47}, "atoms_Å": "Al 0.000 0.000 0.000; C 0.907 -1.596 -0.483; H 0.634 -2.576 -0.103; H 1.751 -1.619 -1.165; F -1.268 -0.022 1.043; F 0.451 1.456 -0.611"}}, {"species": "CH3", "spin_in_ωB97M-V": "doublet", "in_PBE0-D3(BJ)": {"bond_lengths_Å": {"C–H": [1.08]}, "atoms_Å": "C 0.000 0.000 0.000; H 0.208 0.568 0.894; H -0.318 -1.029 0.076; H 0.110 0.460 -0.970"}}, {"species": "AlHF2", "spin_in_ωB97M-V": "singlet", "in_PBE0-D3(BJ)": {"ligands": [{"ligand": "F", "count": 2, "distances_Å": {"Al–F": [1.639]}, "summed_bond_order": 0.66, "intrinsic_charge_e": -0.61}, {"ligand": "H", "count": 1, "distances_Å": {"Al–H": [1.557]}, "summed_bond_order": 0.89, "intrinsic_charge_e": -0.25}], "centre's_charge_e": {"intrinsic": 1.47, "Bader": 2.44}, "atoms_Å": "Al 0.000 0.000 0.000; F 1.077 0.191 1.221; F 0.573 -0.047 -1.535; H -1.524 -0.134 0.290"}}, {"species": "C2H4", "spin_in_ωB97M-V": "singlet", "in_PBE0-D3(BJ)": {"bond_lengths_Å": {"C–H": [1.08], "C–C": [1.32]}, "atoms_Å": "C 0.000 0.000 0.000; H 0.339 -0.491 0.905; H 0.673 0.726 -0.442; C -1.177 -0.274 -0.539; H -1.516 0.216 -1.444; H -1.849 -1.000 -0.097"}}], "relaxed_again_in_plane_waves": {"method": "From the same search, relaxed in rev-vdW-DF2 with the spin held, and with vibrations by finite differences. Its entropy is harmonic, at 1 bar, with softer modes raised to 50 cm⁻¹.", "species": [{"species": "Al(C2H5)F2", "in_rev-vdW-DF2": {"spin": "singlet", "entropy_at_298_K_J_per_mol_K": 352, "wavenumbers_cm⁻¹_(imaginary_as_negative)": "31 105 160 225 252 297 550 604 787 873 915 946 1000 1192 1216 1376 1400 1451 1459 2927 2943 2956 3000 3013"}}]}, "run_times": ["search over shapes, conformers and spins, with the learned potential OrbMol-v2, 8 runs (3 to 10 atoms): 13 to 35 s each on 4 vCPUs (AMD EPYC, Intel Xeon).", "rev-vdW-DF2 relaxations and vibrations in plane waves, in the DFT code (10 atoms): 825 s on 8 vCPUs (AMD EPYC).", "single points in four functionals in plane waves, in the DFT code, 11 runs (1 to 10 atoms): 52 to 187 s each on 8 vCPUs (AMD EPYC).", "PBE0-D3(BJ) relaxations and vibrations, in the DFT code, 9 runs (1 to 10 atoms): 5 to 129 s each on 4 vCPUs (AMD EPYC).", "single points in four functionals, with PBE0's charges and bond orders, in the DFT code, 10 runs (1 to 10 atoms): 7 to 48 s each on 4 vCPUs (AMD EPYC).", "survey of the ways to fall apart, with the learned potential OrbMol-v2 (10 atoms): 35 s on 4 vCPUs (Intel Xeon).", "CCSD(T) in a triple-zeta basis, and MP2 in a quadruple-zeta one, in the DFT code, 4 runs (6 to 10 atoms): 25 to 49 s each on 8 vCPUs (AMD EPYC).", "CCSD(T) in a triple-zeta basis, and MP2 in a quadruple-zeta one, in the DFT code, 6 runs (1 to 7 atoms): 4 to 9 s each on 4 vCPUs (AMD EPYC).", "search for a saddle point, with the learned potential OrbMol-v2, 2 runs (10 atoms): 75 to 93 s each on 4 vCPUs (AMD EPYC).", "PBE0-D3(BJ) saddle search and vibrations, in the DFT code (10 atoms): 131 s on 4 vCPUs (AMD EPYC)."]}